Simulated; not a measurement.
{"formula": "Ba3(BO3)2", "space_group": "R-3c", "property": "large polarons", "method": {"name": "r²SCAN, by Fröhlich's model and Feynman's solution of it, from the band masses, the Born charges and the vibrations at Γ", "program": "dft", "known_error": "In our tests on six simple semiconductors and halides, the electrons' coupling lay within 20% of the value that follows from measurements in five (listed by Devreese, arXiv:cond-mat/0004497) and was half of it in CuCl (whose measured phonon we took from memory), and holes, edges of d or f bands and compounds of Pb, Bi or Po weren't tested."}, "notes": ["Masses are in electron masses, at the polar phonons' energy from each band edge, and α is the Fröhlich coupling. The model leaves out short-range forces, which can trap a carrier whatever its α.", "Here k is in the reciprocal vectors of the cell that is given.", "The remaining notes are on the crystal's structure and ground state.", "The gap in r²SCAN is typically 20 to 30% too narrow, by our tests."], "caution": "Some of these results are doubtful; see the notes after them.", "structure": {"cell": {"a": 9.518, "c": 13.515}, "sites": [["Ba", "18e", 0.3487, 0, 0.25], ["B", "12c", 0, 0, 0.114], ["O", "36f", 0.0059, 0.1491, 0.3864]], "relaxed_in": "r²SCAN", "starting_structure": "a calculated one from the Materials Project"}, "values": {"electron_frohlich_coupling": 2.91, "electron_polaron_binding_meV": 138, "electron_polaron_mass_m_e": 0.91, "hole_frohlich_coupling": null, "hole_polaron_binding_meV": null, "hole_polaron_mass_m_e": null, "mean_longitudinal_polar_phonon_meV": 45}, "ground_state": {"method": "r²SCAN", "program": "dft", "energy_above_hull_meV_per_atom": 7, "magnetic_order": "none"}, "notes_on_the_results": {"notes": ["ε∞ is 3.11 and ε₀ is 11.1, and 1/ε∞ − 1/ε₀, as a mean over directions, is 0.231. The longitudinal polar modes that screen most lie between 22 and 157 meV. One mean stands for them only roughly.", "Electrons, at Γ: the conductivity mass is 0.48, and α uses ⟨√m⟩² = 0.49. Summed over the polar modes, α is 2.91, and with a mean phonon of 45 meV the length √(ħ/2mω) is 13.1 Å. The polaron is bound by 138 meV, and its mass is 0.91.", "Holes, at a point near k = (0, 0.07, 1.19): their bands are flat in some direction, so they have no mass, and the model doesn't apply.", "The lowest vibration at Γ, at 14 cm⁻¹, is too near zero to tell whether the crystal would distort.", "The remaining notes are on the crystal's structure and ground state.", "The crystal lies 7 meV per atom above another structure of this formula, one from our own calculations in space group C2/c."]}, "run_times": {"this_property": ["r²SCAN DFPT Γ-point phonons, permittivity and Born charges with their ground state (22 atoms, 32 k-points, further k-points of its own for the field's response): 30 s on 16 vCPUs (AMD EPYC).", "r²SCAN single point with band energies, 2 runs (22 atoms, 32 k-points): 10 s (bands at 56 k-points) and 17 s (bands at 197 k-points) on 16 vCPUs (AMD EPYC).", "r²SCAN single point with band energies, 3 runs (22 atoms, 32 k-points): from 9 s (bands at 1 k-point) to 18 s (bands at 11 k-points) on 4 vCPUs (Intel Xeon), summing to 40 s.", "Together these used 18 vCPU-minutes."]}}